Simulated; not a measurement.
{"formula": "CaGa2", "space_group": "Imma", "property": "relaxed structure and formation energy", "method": {"name": "r²SCAN", "program": "dft", "known_error": "On alloys and other crystals with few anions or none in our tests, it missed measured formation enthalpies by 0.05 eV per atom and volumes by 1.5% on average. Its competing phases and elements may have used any of our builds. Put on one zero, their energies agreed within 0.13 meV per atom in nine of ten, but about one magnetic run in fifty ended in another state."}, "notes": ["A learned potential took the relaxation's first steps, and DFT finished it. No distortion of lower symmetry was looked for, except any that an order of spins or orbitals brings, so the crystal may be unstable against one.", "The hull is built from a list of measured and predicted phases of these elements, in the same method. Most of those were relaxed by a learned potential and then loosely by DFT, which in a few left the potential's cell as it was.", "The states at the Fermi level are averaged over about 0.1 eV.", "The formation energy is relative to fcc Ca and α-Ga."], "structure": {"cell": {"a": 4.51, "b": 7.348, "c": 7.588}, "sites": [["Ca", "4e", 0, 0.25, 0.0431], ["Ga", "8h", 0, 0.0615, 0.661]], "relaxed_in": "r²SCAN", "before_relaxation": {"source": "a calculated one from the Alexandria database", "space_group": "Imma", "cell": {"a": 4.526, "b": 7.389, "c": 7.734}, "sites": [["Ca", "4e", 0, 0.25, 0.0445], ["Ga", "8h", 0, 0.0597, 0.6614]]}}, "values": {"formation_energy_eV_per_atom": -0.579, "energy_above_hull_meV_per_atom": 22, "cohesive_energy_eV_per_atom": 3.17, "band_gap_eV": 0.0, "states_at_fermi_level_per_eV_per_atom": 0.26, "unenhanced_sommerfeld_coefficient_mJ_per_K2_per_mol_of_atoms": 0.6, "density_g_per_cm3": 4.74, "volume_Å3_per_atom": 20.95, "magnetic_order": "none", "dimensions_of_bonding": 3, "is_polar": false, "nearest_neighbours_Å": {"Ga–Ga": 2.61, "Ca–Ga": 3.07}, "neighbours": {"Ca": "12 Ga (4 at 3.07, 4 at 3.21 and 4 at 3.34 Å) and 4 Ca (2 at 3.73 and 2 at 3.87 Å)", "Ga": "4 Ga (1 at 2.61, 2 at 2.63 and 1 at 2.77 Å) and 6 Ca (2 at 3.07, 2 at 3.21 and 2 at 3.34 Å)"}, "lowest_mixture_of_other_formulas": [{"formula": "Ca5Ga9", "space_group": "Cmcm", "share_of_atoms": 0.718, "formation_energy_eV_per_atom": -0.585, "structure_is_by_analogy": true}, {"formula": "Ca3Ga8", "space_group": "Immm", "share_of_atoms": 0.282, "formation_energy_eV_per_atom": -0.515, "structure_is_from": "the Materials Project"}], "energy_above_that_mixture_meV_per_atom": -13}, "measured": ["Measured on CaGa2 (P63/mmc): formation enthalpy -116 kJ/mol (give or take 0.05, at 298 K, by liquid-gallium solution calorimetry).", "Measured on CaGa2 (P63/mmc): formation enthalpy -116 kJ/mol, or -0.402 eV per atom (give or take 0.05, at 298 K, by liquid-gallium solution calorimetry)."], "notes_on_the_results": {"notes": ["The crystal lies 22 meV per atom above another structure of this formula, one from the Materials Project in space group P6_3/mmc. That structure has a formation energy of −0.601 eV per atom and 20.9 Å³ per atom, and is listed with 6 atoms in its primitive cell. On its own mesh of k-points, that structure's gap is zero in r²SCAN. The Materials Project or the COD lists a sample in that space group.", "The relaxed crystal is itself among the listed phases, one built by analogy with a form of EuGa₂.", "No moments survive from a start with parallel spins.", "Its electrons could fill whole bands, but these overlap the next by at least 1.09 eV."]}, "run_times": {"relaxation_and_ground_state": ["The learned potential PET-MAD, first guess at the structure, which DFT may not use (6 atoms): 16 s on 4 vCPUs (AMD EPYC).", "r²SCAN single point, 4 runs (6 atoms): from 6 s (256 k-points, light settings) to 14 s (256 k-points, spin-polarised, light settings) on 4 vCPUs, summing to 38 s.", "r²SCAN relaxation (6 atoms, 320 k-points, 5 steps): 14 s on 4 vCPUs (AMD EPYC).", "r²SCAN single point with band energies (6 atoms, 360 k-points, bands at 317 k-points): 8 s on 16 vCPUs (AMD EPYC).", "Together these used 6.7 vCPU-minutes."]}}